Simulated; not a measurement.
{"material": "P4/nmm LaOCl(001) on Fm-3m ZrN(100)", "what": "A dielectric film's permittivity, and the inverse capacitance of its ideal interface, calculated in r²SCAN+rVV10", "check_against_measurements": "The interface capacitance from this method failed its check against measurements, so it is only an ideal, abrupt interface's and shouldn't be taken for a real device's. On six measured capacitors it did worse than guessing, being about 60 m²/F too low for two of amorphous Al₂O₃, for which sapphire stood in, and from 7 too low to 9 too high for the others. The permittivities were far better than guessing, but also missed the bars that were set beforehand: the static one through a few crystals with soft modes, and the electronic one narrowly.", "cell": {"method": "Both lattices are from r²SCAN+rVV10 in VASP, and the electrode is strained to fit the film. This is the pair's smallest fit, whose faces needn't be those that would grow. The learned potential PET-MAD, with D3's dispersion, relaxed 32 placings and chose the endings and how the two lie. r²SCAN+rVV10 in our DFT code then relaxed the stack to 0.01 eV/Å, within any symmetry that it nearly had, and with the electrode's last 3 Å held where that potential left it. The DFT runs have no spin. It wasn't searched for unstable modes, and nothing tests whether the two would react.", "film": {"bulk_lattice_lengths_A": [4.099, 4.099, 6.889], "atoms": 150, "thickness_between_outer_atoms_A": 32.8, "plane_at_the_interface_before_relaxing": "5 Cl"}, "electrode": {"bulk_lattice_lengths_A": [4.58, 4.58, 4.58], "atoms": 80, "thickness_between_outer_atoms_A": 9.3, "plane_at_the_interface_before_relaxing": "8 Zr and 8 N", "strain_in_the_plane": "+0.1% and +0.1%"}, "shortest_distance_across": "2.84 Å, from the electrode's Zr to the film's Cl"}, "with_frozen_ions": {"method": "r²SCAN+rVV10, with electrons and then holes drawn in by a charged sheet over the film. The ions are frozen.", "program": "our DFT code", "no_value": "The gate changed the filling of the film's own levels by more than our limit, which is 2% of the added carriers, with both electrons and holes. That says nothing of a real stack's leakage, since this functional's gaps are too narrow and the levels may belong to the film's cut faces."}, "bulk_crystal": {"method": "The dielectric response of the film's bulk crystal in r²SCAN+rVV10, along the film's normal, at 0 K and in a fixed cell", "program": "our DFT code", "known_error": "Against measurements, the electronic value was 5% too high on average (41 crystals). The static one was a median of 5% off (43), but up to 60% too high where a mode is soft, and over three times too high in rutile.", "pressure_at_this_lattice_GPa": 0.2, "static_permittivity": 10.5, "electronic_permittivity": 3.95}, "structure": {"about": "As relaxed above. The first 150 atoms are the film's.", "cell_in_the_plane_A": [[4.099, 8.198], [-8.198, 4.099]], "symbols": "Cl La O O La Cl Cl La O O La Cl Cl La O O La Cl Cl La O O La Cl Cl La O O La Cl Cl La O O La Cl Cl La O O La Cl Cl La O O La Cl Cl La O O La Cl Cl La O O La Cl Cl La O O La Cl Cl La O O La Cl Cl La O O La Cl Cl La O O La Cl Cl La O O La Cl Cl La O O La Cl Cl La O O La Cl Cl La O O La Cl Cl La O O La Cl Cl La O O La Cl Cl La O O La Cl Cl La O O La Cl Cl La O O La Cl Cl La O O La Cl Cl La O O La Cl Zr N Zr N Zr N Zr N Zr N Zr N Zr N Zr N Zr N Zr N Zr N Zr N Zr N Zr N Zr N Zr N Zr N Zr N Zr N Zr N Zr N Zr N Zr N Zr N Zr N Zr N Zr N Zr N Zr N Zr N Zr N Zr N Zr N Zr N Zr N Zr N Zr N Zr N Zr N Zr N", "positions_A": "-2.06 4.10 50.84; -4.11 6.15 49.44; -4.11 4.10 48.23; -2.06 6.15 48.23; -2.06 4.10 47.02; -4.11 6.15 45.69; -2.06 4.10 43.87; -4.11 6.15 42.54; -4.11 4.10 41.33; -2.06 6.15 41.33; -2.06 4.10 40.11; -4.11 6.15 38.78; -2.06 4.10 36.97; -4.11 6.15 35.64; -4.11 4.10 34.43; -2.06 6.15 34.43; -2.06 4.10 33.21; -4.11 6.15 31.88; -2.06 4.10 30.07; -4.11 6.15 28.75; -4.11 4.10 27.53; -2.06 6.15 27.53; -2.06 4.10 26.32; -4.10 6.15 24.97; -2.06 4.10 23.15; -4.10 6.15 21.84; -4.11 4.12 20.60; -2.04 6.15 20.60; -2.06 4.10 19.40; -4.00 6.37 18.01; -2.06 8.20 50.84; -4.11 10.25 49.44; -4.11 8.20 48.23; -2.06 10.25 48.23; -2.06 8.20 47.02; -4.11 10.25 45.69; -2.06 8.20 43.87; -4.11 10.25 42.54; -4.11 8.20 41.33; -2.06 10.25 41.33; -2.06 8.20 40.11; -4.11 10.25 38.78; -2.06 8.20 36.97; -4.11 10.25 35.64; -4.11 8.20 34.43; -2.06 10.25 34.43; -2.06 8.20 33.21; -4.11 10.25 31.88; -2.06 8.20 30.07; -4.11 10.25 28.74; -4.11 8.20 27.52; -2.06 10.25 27.52; -2.06 8.20 26.32; -4.11 10.25 24.98; -2.04 8.19 23.16; -4.11 10.25 21.90; -4.10 8.21 20.66; -2.07 10.26 20.66; -2.07 8.23 19.43; -4.11 10.25 18.02; -6.16 4.10 50.84; -0.01 2.05 49.44; -8.21 4.10 48.23; -6.16 6.15 48.23; -6.16 4.10 47.02; -0.01 2.05 45.69; -6.16 4.10 43.87; -0.01 2.05 42.54; -0.01 0.00 41.33; -6.16 6.15 41.33; -6.16 4.10 40.11; -0.01 2.05 38.78; -6.16 4.10 36.97; -0.01 2.05 35.64; -0.01 0.00 34.43; -6.16 6.15 34.43; -6.16 4.10 33.21; -0.01 2.05 31.88; -6.16 4.10 30.07; -0.01 2.05 28.75; -0.01 0.00 27.52; -6.16 6.15 27.52; -6.16 4.10 26.32; -0.01 2.05 24.97; -6.15 4.12 23.16; -0.02 2.05 21.84; 4.08 8.19 20.66; -6.16 6.15 20.60; -6.19 4.09 19.43; -0.11 1.84 18.01; 2.04 4.10 50.84; -0.01 6.15 49.44; -0.01 4.10 48.23; 2.04 6.15 48.23; -6.16 8.20 47.02; -0.01 6.15 45.69; 2.04 4.10 43.87; -0.01 6.15 42.54; -0.01 4.10 41.33; 2.04 6.15 41.33; 2.04 4.10 40.11; -0.01 6.15 38.78; 2.04 4.10 36.97; -0.01 6.15 35.64; -0.01 4.10 34.43; 2.04 6.15 34.43; 2.04 4.10 33.21; -0.01 6.15 31.88; 2.04 4.10 30.07; -0.01 6.15 28.75; -0.01 4.10 27.53; 2.04 6.15 27.52; 2.04 4.10 26.32; -0.01 6.14 24.97; 2.03 4.09 23.16; -0.01 6.14 21.84; -0.01 4.08 20.60; 2.06 6.14 20.66; -6.13 8.21 19.43; 0.21 6.04 18.01; 2.04 8.20 50.84; -4.11 2.05 49.44; -0.01 8.20 48.23; -2.06 2.05 48.23; 2.04 8.20 47.02; -4.11 2.05 45.69; 2.04 8.20 43.87; -4.11 2.05 42.54; -0.01 8.20 41.33; -2.06 2.05 41.33; 2.04 8.20 40.11; -4.11 2.05 38.78; 2.04 8.20 36.97; -4.11 2.05 35.64; -0.01 8.20 34.43; -2.06 2.05 34.43; 2.04 8.20 33.21; -4.11 2.05 31.88; 2.04 8.20 30.07; -4.11 2.05 28.75; -0.01 8.20 27.52; -2.06 2.05 27.53; 2.04 8.20 26.32; -4.11 2.06 24.97; 2.03 8.21 23.16; -4.10 2.06 21.84; -0.01 8.20 20.60; -2.07 2.05 20.60; 2.05 8.17 19.43; -4.32 2.16 18.01; -1.03 1.03 6.20; -7.18 4.10 6.00; -7.18 4.10 8.39; -4.11 10.25 8.36; -1.03 1.02 10.64; -7.18 4.10 10.66; -7.18 4.08 12.94; -1.03 1.03 12.95; -1.01 1.06 15.14; -7.17 4.10 15.27; 1.02 5.13 6.20; -5.13 8.20 6.00; -5.13 8.20 8.39; -6.16 6.15 8.36; 1.02 5.13 10.64; -5.13 8.20 10.66; -5.13 8.22 12.94; 1.02 5.13 12.95; 0.98 5.15 15.14; -5.14 8.20 15.27; -4.11 10.25 6.20; -2.06 9.22 6.00; -2.06 9.22 8.39; -3.08 7.17 8.36; -4.11 10.25 10.65; -2.06 9.23 10.66; -2.08 9.22 12.94; -4.11 10.25 12.96; -4.11 10.25 15.19; -2.05 9.21 15.27; -5.13 3.08 6.20; -3.08 2.05 6.00; -3.08 2.05 8.39; -0.01 8.20 8.36; -5.14 3.07 10.64; -3.08 2.05 10.65; -3.08 2.04 12.91; -5.13 3.07 12.95; -5.10 3.05 15.14; -3.06 2.05 15.19; -6.16 6.15 6.20; -4.11 5.13 6.00; -4.11 5.13 8.39; -5.13 3.08 8.36; -6.16 6.15 10.64; -4.11 5.13 10.65; -4.12 5.13 12.91; -6.16 6.15 12.94; -6.16 6.15 15.11; -4.11 5.10 15.19; -3.08 7.17 6.20; -1.03 6.15 6.00; -1.03 6.15 8.39; -2.06 4.10 8.36; -3.08 7.18 10.64; -1.03 6.15 10.65; -1.03 6.17 12.91; -3.08 7.17 12.95; -3.11 7.14 15.14; -1.06 6.15 15.19; -0.01 8.20 6.20; 2.04 7.17 6.00; 2.04 7.17 8.39; 1.02 5.13 8.36; -0.01 8.20 10.64; 2.04 7.17 10.66; 2.06 7.18 12.94; -0.01 8.20 12.94; -0.01 8.20 15.11; 2.04 7.19 15.27; -2.06 4.10 6.20; -0.01 3.08 6.00; -0.01 3.08 8.39; -1.03 1.03 8.36; -2.06 4.10 10.63; -0.01 3.08 10.65; 0.01 3.08 12.91; -2.06 4.10 12.93; -2.06 4.10 15.07; -0.01 3.10 15.19"}, "run_times": ["structure search with the learned potential PET-MAD and D3 (230 atoms): 237 s on 16 vCPUs (AMD EPYC).", "r²SCAN+rVV10 relaxation of the stack in our DFT code (230 atoms): 665 s on 16 vCPUs (AMD EPYC).", "r²SCAN+rVV10 gating of the stack with frozen ions in our DFT code, 2 runs (230 atoms): 424 to 526 s each on 32 vCPUs (AMD EPYC).", "r²SCAN+rVV10 dielectric response of the bulk crystal in our DFT code (6 atoms): 34 s on 16 vCPUs (AMD EPYC)."]}